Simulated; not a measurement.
{"formula": "La4Bi2S9", "space_group": "Pnma", "property": "point defect", "of": {"defect": "F on S's site", "site": ["S", "4c", 0.4987, 0.25, 0.6119]}, "method": {"name": "HSE06 supercell at one k-point, with the atoms held where r²SCAN+rVV10 left them after a search in PBEsol, and corrected for its size", "program": "VASP 6.6.1, with our DFT code for the band gap and the permittivities, and pydefect 0.10.1 for the correction"}, "notes": ["Only the nearest neighbours are listed, so longer bonds may be left out."], "caution": "Some of these results are doubtful; see the notes after them.", "structure": {"cell": {"a": 28.467, "b": 4.025, "c": 12.907}, "sites": [["La", "4c", 0.0509, 0.25, 0.2444], ["La", "4c", 0.1866, 0.25, 0.1124], ["La", "4c", 0.3075, 0.25, 0.9319], ["La", "4c", 0.3206, 0.25, 0.2674], ["Bi", "4c", 0.0606, 0.25, 0.5742], ["Bi", "4c", 0.4344, 0.25, 0.4445], ["S", "4c", 0.1341, 0.25, 0.9013], ["S", "4c", 0.1453, 0.25, 0.322], ["S", "4c", 0.1574, 0.25, 0.598], ["S", "4c", 0.2558, 0.25, 0.7358], ["S", "4c", 0.2687, 0.25, 0.469], ["S", "4c", 0.3881, 0.25, 0.6286], ["S", "4c", 0.4396, 0.25, 0.2115], ["S", "4c", 0.4602, 0.25, 0.9049], ["S", "4c", 0.4987, 0.25, 0.6119]], "relaxed_in": "r²SCAN+rVV10", "starting_structure": "a calculated one from the Materials Project"}, "values": {"host_band_gap_eV": 1.71, "stable_charges": [1, -1], "transition_levels": [{"charges": "+1/-1", "above_valence_band_eV": 1.26, "below_conduction_band_eV": 0.45}]}, "ground_state": {"method": "r²SCAN+rVV10", "program": "our DFT code", "energy_above_hull_meV_per_atom": 13, "magnetic_order": "none"}, "notes_on_the_results": {"notes": ["Charges from +1 to −1 were calculated, in a supercell of 180 atoms whose images lie 12.1 Å apart. There, at one mean-value k-point, away from Γ, VASP relaxed 13 defect structures with PBEsol, and then, with r²SCAN+rVV10, the best at each charge that the defect held. A relaxation stops, often at its first step in the second functional, once it is predicted to gain under 4 meV more in the first or 8 meV in the second, and that gain is counted. One that runs out of steps may have up to 50 meV left. The size correction (after Kumagai and Oba) uses a static permittivity of 23 to 30 by axis. Of three sites it is on the one that is lowest at a charge of +1, by 0.23 and 0.47 eV in PBEsol. Its other charges were started only there, and on another site its levels may differ. Of the nine sites that S has, only three were calculated.", "VASP then ran HSE06 on three of the defect's structures and on the perfect cell, with the atoms held. Those are the states that were stable in r²SCAN or might become so, and the hybrid hasn't tested any other charge. The valence-band top is the perfect cell's highest level, moved by r²SCAN's step from its k-point to the true top, and the gap of 1.7 eV is HSE06's by our DFT code. These values leave out spin–orbit coupling, which narrows the ground state's gap by 0.03 eV.", "As the Fermi level rises through the gap, the defect's charge goes from +1 to −1. (+1/−1) lies 1.26 eV above the valence-band top and 0.45 eV below the conduction-band bottom. It takes more than one electron at once (negative U), and there the charge 0 lies 0.28 eV higher.", "Counting from the valence-band top, the study from r²SCAN+rVV10's energies, in the same gap, has (+1/−1) at 1.30 eV.", "At a charge of +1, it has 2 La at 2.42 Å and 1 S at 2.90 Å, where S had 3 Bi at 2.83 to 2.86 Å, 2 La at 2.99 Å and 1 S at 3.16 Å (of which 3 Bi are now 3.33 to 3.58 Å away), and lies 0.7 Å off the site. At a charge of −1, it has 2 La at 2.41 Å and 1 S at 2.87 Å, where S had 3 Bi at 2.83 to 2.86 Å, 2 La at 2.99 Å and 1 S at 3.16 Å (of which 3 Bi are now 3.12 to 3.57 Å away), and lies 0.8 Å off the site.", "Much of the conduction-band bottom lies on La, whose 4f levels r²SCAN+rVV10 misplaces, so the defect's levels are less sure than usual.", "The remaining notes are on the crystal's structure and ground state.", "Spin–orbit coupling narrows the gap in r²SCAN+rVV10 little, if at all. In our tests on such compounds of Pb, Bi or Po, that gap was typically 20 to 30% narrower than HSE06's, which may itself be too wide."], "on_the_method": {"known_error": "Twenty donors' levels were 0.13 eV from measured ones on average, but the eight deeper than 0.1 eV were 0.3 off and the worst 1.2."}}, "run_times": {"this_property": ["Our DFT code, r²SCAN single point, 2 runs (60 atoms): 23 s (10 k-points) and 47 s (28 k-points) on 16 vCPUs (AMD EPYC).", "Our DFT code, r²SCAN single point with band energies, 2 runs (60 atoms, 10 k-points): 35 s (bands at 9 k-points) and 99 s (bands at 40 k-points) on 16 vCPUs (AMD EPYC).", "Our DFT code, HSE06 single point (60 atoms, 6 k-points): 12 min on 32 vCPUs (AMD EPYC).", "Our DFT code, r²SCAN single point with band energies (60 atoms, 21 k-points, bands at 4 k-points): 21 s on 16 vCPUs (AMD EPYC).", "Our DFT code, r²SCAN DFPT Γ-point phonons, permittivity and Born charges with their ground state (60 atoms, 16 k-points, further k-points of its own for the field's response): 15 min on 16 vCPUs (AMD EPYC).", "pydefect, finite-size charge corrections, 14 runs: 2 to 5 s each on 4 vCPUs, summing to 40 s.", "Its runs, timed or not, include those on the perfect crystal, and the semilocal search for the defect's structures."]}}